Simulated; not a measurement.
{"formula": "Sr2Te2S5", "space_group": "P-1", "property": "dielectric response", "method": {"name": "r²SCAN perturbation theory for the field, and r²SCAN+rVV10 finite displacements for the vibrations, at 0 K", "program": "dft", "known_error": "In our tests against measurements, in r²SCAN, electronic permittivities of main-group and closed-shell compounds were typically 4% too high (65 crystals)."}, "notes": ["In our tests on crystals that have gaps under 1.5 eV and no Pb or Bi, the electronic permittivity was up to 40% off.", "The indices and the reflectance, at normal incidence, hold well below the gap and above the vibrations, and the polarisability is by Clausius and Mossotti's relation. A single permittivity is a mean over directions, and the single index and the reflectance follow from the mean electronic permittivity. The principal indices are listed lowest first, and the birefringence is their spread.", "Tensors have x along a and y in the plane of a and b, and a Born tensor is that of the atom at its site's listed position, with a row for each direction of the field. An element's sites are numbered in the structure's order.", "The listed frequencies are harmonic, at Γ and transverse, with each degenerate set given once, and a negative one is imaginary. Stability away from Γ wasn't calculated.", "The values leave out spin–orbit coupling.", "The remaining notes are on the crystal's structure and ground state.", "Without spin–orbit coupling, a narrow gap in r²SCAN+rVV10 of a compound of Sb, Te, Hg or Tl can be too wide as well as too narrow."], "caution": "Some of these results are doubtful; see the notes after them.", "structure": {"cell": {"a": 5.747, "b": 5.952, "c": 7.972, "alpha": 66.98, "beta": 79.7, "gamma": 84.4}, "sites": [["Sr", "2i", 0.3224, 0.6337, 0.2281], ["Te", "2i", 0.2268, 0.9337, 0.6986], ["S", "1a", 0, 0, 0], ["S", "2i", 0.196, 0.5766, 0.6333], ["S", "2i", 0.4153, 0.1601, 0.1716]], "relaxed_in": "r²SCAN+rVV10", "starting_structure": "a calculated one from the Alexandria database"}, "values": {"static_permittivity": null, "electronic_permittivity": 7.73, "ionic_permittivity": null, "refractive_index": 2.78, "principal_refractive_indices": [2.234, 2.6, 3.381], "birefringence": 1.148, "reflectance_below_the_gap": 0.222, "electronic_polarisability_Å3_per_formula_unit": 40.7, "static_permittivity_tensor": null, "electronic_permittivity_tensor": [[7.15, -0.76, -1.19], [-0.76, 8.06, 2.97], [-1.19, 2.97, 7.97]], "born_charges_e": [{"site": "Sr", "mean": 2.59, "tensor": [[2.44, -0.15, 0.13], [-0.16, 2.72, -0.06], [0.02, -0.28, 2.6]]}, {"site": "Te", "mean": 1.33, "tensor": [[1.83, 0.36, 0.77], [0.08, 1.8, -0.07], [-0.01, 0.85, 0.35]]}, {"site": "S1", "mean": -0.12, "tensor": [[-1.79, -1.44, -2.07], [-0.46, 0.19, 2.12], [-1.18, 2.34, 1.25]]}, {"site": "S2", "mean": -2.38, "tensor": [[-1.78, 0, 0.26], [-0.1, -3.1, -1.01], [-0.03, -1.71, -2.25]]}, {"site": "S3", "mean": -1.48, "tensor": [[-1.6, 0.51, -0.12], [0.42, -1.52, 0.08], [0.62, -0.04, -1.32]]}], "infrared_active_frequencies_cm-1": [-135, 60, 89, 105, 155, 163, 164, 202, 221, 276, 308, 343], "permittivity_that_each_adds": null, "other_optical_frequencies_cm-1": [46, 59, 73, 93, 102, 127, 148, 166, 178, 232, 327, 347], "highest_polar_longitudinal_frequency_cm-1": 352}, "ground_state": {"method": "r²SCAN+rVV10", "program": "dft", "energy_above_hull_meV_per_atom": 86, "magnetic_order": "none"}, "notes_on_the_results": {"notes": ["The least direct gap is only 1.01 eV in r²SCAN+rVV10, whose gaps are usually too narrow, so the electronic permittivity and the figures that grow with it may be too large. In our tests r²SCAN's ε∞ was 7% above measurement in GaAs, but 29% in Cu₂O, whose band edge has d states.", "The static permittivity is too unsure to count as a result. A vibration at Γ is imaginary, at 135i cm⁻¹, so in r²SCAN+rVV10 the crystal would distort, unless zero-point motion or heat holds it. The ions' response holds only at a minimum. Moving the atoms along the vibration at 135i cm⁻¹ would lower the space group to P1. From the electrons and the real vibrations alone, the static permittivity would be principal values of 8.49, 12.0 and 17.0, with a mean of 12.5. That leaves out a polar vibration that came out imaginary or at zero, so a real crystal's value may be far higher for a field along that vibration's dipole.", "The lowest optical vibration's kinetic energy is 95% S, and the highest one's 83% S and 17% Te.", "By site, the lowest vibration's kinetic energy is 88% S1.", "The structure's symmetry forbids piezoelectricity."]}, "run_times": {"this_property": ["r²SCAN+rVV10 finite-difference Γ-point phonons with their ground state (9 atoms, 96 k-points): 3.1 min on 16 vCPUs (Intel Xeon).", "r²SCAN DFPT permittivity and Born charges with their ground state (9 atoms, 96 k-points, further k-points of its own for the field's response): 72 s on 16 vCPUs (Intel Xeon).", "Together these used 69 vCPU-minutes."]}}